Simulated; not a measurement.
{"fragment": "cyclo[CH(SiCl)CHCHCHCH]", "formula": "SiC5H5Cl", "face": "CoSi₂(111)", "about": "Part of a network of reactions for the thermal atomic layer deposition of CoSi2 on itself. The slab was cut from the crystal at rev-vdW-DF2's lattice (a = 5.349 Å), and is 10.7 Å thick, with its lowest 50% of atoms held and Si outermost. In rev-vdW-DF2 it had the lowest surface energy of 18 endings of 9 low-index faces that aren't polar, each in its smallest cell, at chemical potentials midway between those of the film's equilibria with its two neighbouring solids. In rev-vdW-DF2's tests of this slab with Cl, CO and an adatom, a finer k-mesh than the energies' moved an energy of adsorption by up to 0.02 eV (1.6%), a wider cell (where the site was the same) by 0.01 eV (1.2%), and more held layers by 0.09 eV (7.5%), where the percentages are of those energies' mean size.", "method": "Plane-wave PAW DFT. rev-vdW-DF2 made the structures and vibrations, from starts that learned potentials proposed, and r²SCAN+rVV10, optB88-vdW and RPBE are single points on those structures. optB88-vdW is close kin to rev-vdW-DF2, so their agreement shows little, and RPBE has no dispersion, so it binds large fragments too weakly. A star marks what is adsorbed. Each fragment is alone in its cell on a clean face, where a film that grows is crowded and rough. Energies are electronic, with no zero-point energy unless they say so. The slab is Co36Si72, with its lowest 54 atoms held, in a cell of 1.12 nm² by 27.5 Å, with a dipole correction. Its k-mesh is 2×2 shifted for structures and 3×3 shifted for energies, which are extrapolated from a Gaussian smearing of 0.2 eV. Each energy had a search for lower electronic states. rev-vdW-DF2's also tested for a magnet, and the other methods have spin only where it found one. Free molecules and solids were relaxed in rev-vdW-DF2 too, in cells and meshes of their own, and each method has one cutoff for them and the slab. Atoms count as bonded within 1.22 times the sum of their covalent radii plus 0.1 Å, and hollows of different stacking aren't told apart. Wavenumbers are with the slab held still, so by the reduced mass the stretch of a bond to one of its atoms is too low, by up to about half where that atom is much the lighter.", "search": "The learned potential PET-MAD relaxed 112 starts, which were made by docking it at random sites. It then tried 96 changes to the lowest. Another learned potential relaxed 144 more starts. DFT relaxed 5 of the proposed structures.", "known_errors": ["Against 9 binding energies of H, O and small molecules on Ru, Rh and Ir, derived from measurements, the mean absolute error was 0.33 eV (29% of the mean size) in rev-vdW-DF2, 0.49 (43%) in r²SCAN+rVV10, 0.33 (29%) in optB88-vdW and 0.29 (25%) in RPBE. In rev-vdW-DF2, all of them were too strong. RPBE's error is mostly that of NH₃ and two alkanes, which it binds too weakly or not at all. In rev-vdW-DF2, 7 differences between them of over 0.2 eV (0.61 on average) were 25% off, and 100% had the right sign. So rev-vdW-DF2 missed our pass mark (0.2 eV and 25%, with differences under 50% off and 85% right in sign). Trends between faces are barely tested. No measured case had a halogen, a precursor or a large ligand, or was on Mo or a compound.", "A random 75 early fragments were searched again, about three times as hard and from another seed. In rev-vdW-DF2 that found a state over 0.1 eV lower (3% of a mean formation energy) in 6 of them, by at most 0.8 eV. The larger ones among them had had about 50 to 65 starts on PET-MAD, where later ones have 112."], "first_starts_that_became_something_else_on_PET-MAD": {"[Cl][Si]1[CH]2[CH][CH][CH][CH]21*": 19, "cyclo[CH(Si)CHCHCHCH]* + Cl*": 5, "[CH]1[CH][CH]2[Si][CH]2[CH]1* + Cl*": 1, "cyclo[CCH2CH(SiCl)CHCH]*": 1}, "formation_energy_eV": {"reaction": "HCl(g) + SiH4(g) + 5 CH4(g) → cyclo[CH(SiCl)CHCHCHCH]* + 10 H2(g)", "rev-vdW-DF2": 3.92, "r²SCAN+rVV10": 4.43, "optB88-vdW": 3.95, "RPBE": 6.01, "range": "2.09 eV, 46% of their mean size (0.51 eV without RPBE)", "signs": "agree"}, "in_rev-vdW-DF2": {"bonded": "Si to 1 Co and 2 Si; C to 1 Si (×2)", "bonds_to_the_slab_Å": {"Si2–Co(s)": [2.25], "Si2–Si(s)": [2.29, 2.84], "C5–Si(s)": [2.02], "C11–Si(s)": [2.03]}, "own_bonds_Å": {"Cl1–Si2": 2.09, "Si2–C3": 1.9, "C3–C5": 1.56, "C5–C7": 1.49, "C7–C9": 1.36, "C3–C11": 1.55, "C9–C11": 1.49}, "bader_charge_e": -0.85, "bader_charges_e": {"Cl1": -0.75, "Si2": 1.44, "C3": -0.64, "C5": -0.49, "C7": -0.05, "C9": -0.07, "C11": -0.5}, "work_function_eV": {"clean": 5.15, "with_it": 4.7}, "d_band_centre_of_the_bonded_atoms_when_clean_eV": -1.26, "largest_move_of_a_slab_atom_Å": 0.27, "wavenumbers_cm-1": "57 81 111 131 181 216 239 280 337 343 443 511 582 644 728 753 784 889 897 913 941 995 1015 1032 1079 1106 1153 1213 1228 1301 1504 2892 2957 2960 3083 3103", "poses_and_their_eV_above_it_on_the_structures_mesh": [["Si to 1 Co and 2 Si; C to 1 Si (×2)", 0.0], ["Si to 1 Co and 2 Si; C to 1 Si (×2)", 0.07], ["Si to 1 Co and 2 Si; C to 1 Si (×2); C to 1 Co (×2)", 0.08], ["Si to 1 Co and 2 Si; C to 1 Si; C to 1 Co", 0.19]], "structure_Å": "Cl1 0.00 0.00 3.16; Si2 -0.95 0.95 1.55; C3 -1.73 2.50 2.32; H4 -1.75 2.31 3.41; C5 -3.10 3.17 1.99; H6 -3.94 2.72 2.55; C7 -2.82 4.59 2.35; H8 -3.61 5.34 2.50; C9 -1.49 4.86 2.34; H10 -1.03 5.83 2.55; C11 -0.70 3.62 2.05; H12 0.22 3.53 2.64; Co(s) -0.07 0.99 -0.51; Si(s) -2.10 -0.31 0.02; Si(s) -0.11 3.26 0.14; Si(s) -3.76 3.08 0.08"}, "run_times": ["a search for a fragment's poses with the learned potential PET-MAD (120 atoms): 1,137 s on 16 vCPUs (AMD EPYC).", "relaxations with a learned potential, and not DFT (120 atoms): 31 s on one shared H100.", "rev-vdW-DF2 relaxation of a slab, 6 runs (108 to 120 atoms): 32 to 146 s each on 16 vCPUs (AMD EPYC).", "rev-vdW-DF2 single point on a slab, with a search for lower electronic states, 3 runs (108 to 120 atoms): 19 to 430 s each on 16 vCPUs (AMD EPYC).", "r²SCAN+rVV10 single point on a slab, with a search for lower electronic states, 2 runs (108 to 120 atoms): 115 to 223 s each on 16 vCPUs (AMD EPYC).", "optB88-vdW single point on a slab, with a search for lower electronic states, 2 runs (108 to 120 atoms): 45 to 94 s each on 16 vCPUs (AMD EPYC).", "RPBE single point on a slab, with a search for lower electronic states, 2 runs (108 to 120 atoms): 34 to 62 s each on 16 vCPUs (AMD EPYC).", "rev-vdW-DF2 force constants of an adsorbate by finite differences in the DFT code, 2 runs (120 atoms): 580 to 1,006 s each on 16 vCPUs (AMD EPYC)."]}